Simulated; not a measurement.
{"formula": "Ca3Zn3Al8", "space_group": "Immm", "property": "electric field gradients and quadrupole couplings", "method": {"name": "r²SCAN", "program": "dft", "known_error": "In our tests on 74 crystals, 83 quadrupole couplings of various elements lay typically 10% from the measured ones, and within 25% four times in five, though small ones can be far off."}, "notes": ["The gradients are for atoms at rest. Vzz is the tensor's principal value of largest size. A coupling is the size of eQVzz/h, for the isotope's tabulated quadrupole moment Q (Stone, IAEA, INDC(NDS)-0833, 2021). A site's number counts its element's sites in the structure's order."], "caution": "Some of these results are doubtful; see the notes after them.", "values": {"sites": {"Ca1": {"Vzz_1e21_V_per_m2": -1.08, "asymmetry": 0.33, "isotope": "43Ca", "quadrupole_coupling_size_MHz": 1.06, "highest_NQR_line_MHz": 0.225}, "Ca2": {"Vzz_1e21_V_per_m2": 0.71, "asymmetry": 0.05, "isotope": "43Ca", "quadrupole_coupling_size_MHz": 0.704, "highest_NQR_line_MHz": 0.151}, "Zn1": {"Vzz_1e21_V_per_m2": -2.42, "asymmetry": 0.76, "isotope": "67Zn", "quadrupole_coupling_size_MHz": 7.13, "highest_NQR_line_MHz": 1.96}, "Zn2": {"Vzz_1e21_V_per_m2": -1.89, "asymmetry": 0.23, "isotope": "67Zn", "quadrupole_coupling_size_MHz": 5.58, "highest_NQR_line_MHz": 1.66}, "Al1": {"Vzz_1e21_V_per_m2": 1.59, "asymmetry": 0.83, "Vzz_axis": "at 73° to its shortest bond (to Al)", "isotope": "27Al", "quadrupole_coupling_size_MHz": 5.65, "highest_NQR_line_MHz": 1.54}, "Al2": {"Vzz_1e21_V_per_m2": 0.51, "asymmetry": 0.31, "Vzz_axis": "at 85° to its shortest bond (to Zn)", "isotope": "27Al", "quadrupole_coupling_size_MHz": 1.81, "highest_NQR_line_MHz": 0.533}}}, "structure": {"cell": {"a": 4.378, "b": 10.063, "c": 12.44}, "sites": [["Ca", "2a", 0, 0, 0], ["Ca", "4i", 0, 0, 0.3065], ["Zn", "2d", 0.5, 0, 0.5], ["Zn", "4h", 0, 0.2004, 0.5], ["Al", "8l", 0, 0.283, 0.1318], ["Al", "8l", 0, 0.367, 0.3414]], "relaxed_in": "r²SCAN", "starting_structure": "a calculated one from the Alexandria database"}, "ground_state": {"method": "r²SCAN", "program": "dft", "energy_above_hull_meV_per_atom": 86, "magnetic_order": "none"}, "notes_on_the_results": {"notes": ["By Löwdin's projections, Al1's p orbital along the axis of Vzz holds 0.78 electrons, and the two across it 0.87 each on average; Al2's p orbital along the axis of Vzz holds 0.77 electrons, and the two across it 0.83 each on average. These counts move charge from anions to cations, so they compare only between sites with like neighbours, and to about 0.03 electron. In our tests an imbalance of under 0.2 electron followed the gradient poorly.", "At Ca1, Ca2, Zn1 and Zn2, a coarser mesh of k-points may change the gradient by up to a quarter, or by 0.04 × 10²¹ V/m² where it is small.", "Where the asymmetry is near 1, Vzz's sign and axis say little."]}, "run_times": {"this_property": ["r²SCAN single point with electric field gradients, 2 runs (14 atoms): 8 s (324 k-points) and 14 s (675 k-points) on 16 vCPUs (AMD EPYC).", "r²SCAN single point (14 atoms, 324 k-points): 10 s on 16 vCPUs (AMD EPYC).", "Together these used 8.5 vCPU-minutes."]}}